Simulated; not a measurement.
{"formula": "Ba2P2S6", "space_group": "P2_1/c", "property": "point defect", "of": {"defect": "Cl on S's site", "site": ["S", "4e", 0.1369, 0.2054, 0.9622]}, "method": {"name": "r²SCAN+rVV10 supercell at one k-point, searched from several starting structures in PBEsol, corrected for its size, and set against HSE06's band edges", "program": "VASP 6.6.1, with our DFT code for the band edges and the permittivity, and pydefect 0.10.1 for the correction", "known_error": "Twenty donors' levels were 0.15 eV from measured ones on average, but the seven deeper than 0.1 eV were 0.4 off and the worst 1.4, and localised holes were up to 0.8 eV too deep; formation energies were 0.5 eV off for Schottky and Frenkel pairs, nearly all in halides, and a like calculation of neutral oxygen vacancies was 0.8 eV off."}, "notes": ["Charges from +1 to −1 were calculated, in a supercell of 60 atoms whose images lie 10.1 Å apart. There, at one mean-value k-point, away from Γ, VASP relaxed 13 defect structures with PBEsol, and then, with r²SCAN+rVV10, the best at each charge that the defect held. A relaxation stops, often at its first step in the second functional, once it is predicted to gain under 4 meV more in the first or 8 meV in the second, and that gain is counted. One that runs out of steps may have up to 50 meV left. The size correction (after Kumagai and Oba) uses a static permittivity of 8.2 to 9.1 by axis. Of three sites it is on the one that is lowest at a charge of +1, by 0.01 and 0.02 eV in PBEsol. Its other charges were started only there, and on another site its levels may differ.", "The remaining notes are on the crystal's structure and ground state.", "The gap in r²SCAN+rVV10 is typically 20 to 30% too narrow, by our tests."], "caution": "Some of these results are doubtful; see the notes after them.", "values": {"host_band_gap_eV": 4.3, "stable_charges": [1, 0, -1], "transition_levels": [{"charges": "+1/0", "above_valence_band_eV": null, "below_conduction_band_eV": null}, {"charges": "0/-1", "above_valence_band_eV": 2.22, "below_conduction_band_eV": 2.08, "kind": "hole localised at the defect"}], "formation_energy_with_fermi_level_at_valence_band_top_eV": {"+1": -0.59, "0": 1.38, "-1": 3.6}, "formation_energy_with_fermi_level_in_mid_gap_eV": 1.38, "growth_for_these_energies": {"favours_the_defect": "most", "chemical_potentials_from_elements_at_0_K_eV": {"Cl": -1.55, "S": -0.33}, "in_equilibrium_with": ["solid PS (structure by analogy)", "solid BaCl₂ from the Materials Project"]}, "unpaired_electrons": {"+1": 0, "0": 1, "-1": 0}}, "structure": {"cell": {"a": 6.738, "b": 7.568, "c": 11.951, "beta": 123.17}, "sites": [["Ba", "4e", 0.2103, 0.0932, 0.2497], ["P", "4e", 0.1067, 0.6154, 0.061], ["S", "4e", 0.1369, 0.2054, 0.9622], ["S", "4e", 0.283, 0.7023, 0.9784], ["S", "4e", 0.3136, 0.5265, 0.2508]], "relaxed_in": "r²SCAN+rVV10", "starting_structure": "a measured one from the Crystallography Open Database"}, "ground_state": {"method": "r²SCAN+rVV10", "program": "our DFT code", "energy_above_hull_meV_per_atom": 0, "magnetic_order": "none"}, "notes_on_the_results": {"notes": ["Aligned by the mean electrostatic potential, HSE06's valence-band top lies 0.43 eV below r²SCAN+rVV10's, and its conduction-band bottom 0.29 eV above r²SCAN+rVV10's, whose gap is 3.57 eV with the supercell's settings. Unless it is said below, a deep level stays put while those edges move, so its depth changes by that edge's shift.", "The level (+1/0) isn't settled, since if the localised hole comes out too deep, it comes out too near the valence band. The crossing (+1/−1) doesn't depend on that, and lies 2.10 eV above the valence-band top. At the level (0/−1) the hole is localised on and around one P (one with 1 P and 2 S neighbours). Its energy is taken from the orbital that it empties, in the distorted cell with that orbital filled, since r²SCAN would spread it out, and moves with the valence-band top from r²SCAN to HSE06. In our tests holes that spread this far over their neighbours came out 0.2 to 0.3 eV too deep in a cell of the usual size.", "At a charge of +1, it has 1 P at 2.17 Å, where S had 1 P at 2.03 Å. At a charge of −1, it has 3 Ba at 3.06 to 3.18 Å, 1 P at 3.14 Å and 4 S at 3.17 to 3.35 Å, where S had 1 P at 2.03 Å and 3 Ba at 3.22 to 3.30 Å, and lies 0.9 Å off the site. At a charge of 0 the defect has the localised hole. 38% of its orbital is on one P, with 16% on one Cl and 26% in all on two S nearby. The P's 2 bonds to S, of 2.06 to 2.09 Å, shorten by 0.06 Å, and its bond to P, of 2.21 Å, hardly changes. The P moves 0.25 Å relative to those neighbours.", "The following capture's numbers are only for information, and aren't settled, since the carrier is loosely trapped, and in GaN such a one's emission came out 0.8 eV too low. At a charge of 0 the defect can capture an electron from the conduction-band bottom, which frees 2.08 eV. The atoms then move, by 5.5 amu^½ Å in mass-weighted distance, and give 0.88 eV to phonons, so the emission peaks at 1.20 eV. Of that relaxation, 0.15 eV is the correction for the cell's size, mostly for the ions' polarisation beyond it. The motion and its forces are only those within the cell. By the forces that set off that motion, the phonons' mean energy is 32 meV, and so the Huang–Rhys factor is 27. That makes the band 0.39 eV wide at half its height in the cold, and 0.53 eV at 300 K. The two states' parabolas cross 0.41 eV up, which is the classical barrier to capture without light. Any error in HSE06's gap passes into these energies.", "By this method a hole also traps itself in the perfect crystal, by perhaps 0.21 eV, so no more than the rest of its depth binds it to the defect.", "These numbers aren't settled, and are only for information. Counted from the valence-band top, the runs put the level (+1/0) at 1.97 eV.", "Cl₂ is taken as no richer than at 1000 K and 1 bar, and all else is at 0 K. With the Fermi level less than 0.59 eV above the valence-band top, or less than 0.69 eV below the conduction-band bottom, its energy is below zero, so it would form until it had pushed the Fermi level back.", "The charge 0 is stable by only 0.12 eV, which is within this method's error, so it may not be stable at all. Only the nearest neighbours are listed, so longer bonds may be left out. HSE06 often makes so wide a gap too narrow, by a few tenths of an eV or, in the widest, by over 2 eV, so levels may lie further from one edge or both than is given, and one just inside the true gap may be missed. The edges' error also passes into the formation energies of charged states, and of those with a shallow or localised carrier."]}, "run_times": {"this_property": ["Our DFT code, r²SCAN single point (20 atoms, 24 k-points): 14 s on 4 vCPUs (AMD EPYC).", "Our DFT code, r²SCAN single point (20 atoms, 72 k-points): 11 s on 16 vCPUs (AMD EPYC).", "Our DFT code, r²SCAN single point with band energies, 2 runs (20 atoms, 24 k-points): 9 s (bands at 31 k-points) and 14 s (bands at 52 k-points) on 16 vCPUs (AMD EPYC).", "Our DFT code, r²SCAN single point with band energies (20 atoms, 36 k-points, bands at 4 k-points): 16 s on 4 vCPUs (AMD EPYC).", "Our DFT code, HSE06 single point with band energies (20 atoms, 12 k-points, bands at 5 k-points): 3.0 min on 16 vCPUs (AMD EPYC).", "Our DFT code, r²SCAN DFPT Γ-point phonons, permittivity and Born charges with their ground state (20 atoms, 24 k-points, further k-points of its own for the field's response): 62 s on 16 vCPUs (AMD EPYC).", "pydefect, finite-size charge corrections, 39 runs: 2 to 5 s each on 4 vCPUs, summing to 1.9 min.", "Its runs, timed or not, include those on the perfect crystal, and any on an element, but not those behind its hull of competing phases."]}}